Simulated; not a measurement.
{"formula": "LaMg15", "space_group": "P-6m2", "property": "relaxed structure and formation energy", "method": {"name": "r²SCAN", "program": "dft", "known_error": "On alloys and other crystals with few anions or none in our tests, it missed measured formation enthalpies by 0.05 eV per atom and volumes by 1.5% on average. Its competing phases and elements may have used any of our builds. Put on one zero, their energies agreed within 0.13 meV per atom in nine of ten, but about one magnetic run in fifty ended in another state."}, "notes": ["A learned potential took the relaxation's first steps, and DFT finished it. No distortion of lower symmetry was looked for, except any that an order of spins or orbitals brings, so the crystal may be unstable against one.", "The hull is built from a list of measured and predicted phases of these elements, in the same method. Most of those were relaxed by a learned potential and then loosely by DFT, which in a few left the potential's cell as it was.", "The states at the Fermi level are averaged over about 0.1 eV.", "A label such as Mg1 counts that element's sites, in the structure's order.", "The formation energy is relative to double hcp La and hcp Mg.", "Our list of phases has no other structure of this formula, so none was compared.", "The relaxed crystal is itself among the listed phases, one from the Materials Project."], "structure": {"cell": {"a": 6.563, "c": 10.353}, "sites": [["La", "1a", 0, 0, 0], ["Mg", "1b", 0, 0, 0.5], ["Mg", "2h", "1/3", "2/3", 0.2372], ["Mg", "3j", 0.5085, 0.4915, 0], ["Mg", "3k", 0.4974, 0.5026, 0.5], ["Mg", "6n", 0.8313, 0.1687, 0.2584]], "relaxed_in": "r²SCAN", "before_relaxation": {"source": "a calculated one from the Alexandria database", "space_group": "P-6m2", "cell": {"a": 6.589, "c": 10.381}, "sites": [["La", "1a", 0, 0, 0], ["Mg", "1b", 0, 0, 0.5], ["Mg", "2h", "1/3", "2/3", 0.2368], ["Mg", "3j", 0.5077, 0.4923, 0], ["Mg", "3k", 0.4981, 0.5019, 0.5], ["Mg", "6n", 0.8317, 0.1683, 0.2561]]}}, "values": {"formation_energy_eV_per_atom": 0.021, "energy_above_hull_meV_per_atom": 77, "cohesive_energy_eV_per_atom": 1.83, "band_gap_eV": 0.0, "states_at_fermi_level_per_eV_per_atom": 0.43, "unenhanced_sommerfeld_coefficient_mJ_per_K2_per_mol_of_atoms": 1.01, "density_g_per_cm3": 2.17, "volume_Å3_per_atom": 24.13, "magnetic_order": "none", "dimensions_of_bonding": 3, "is_polar": false, "nearest_neighbours_Å": {"Mg–Mg": 3.11, "La–Mg": 3.28}, "neighbours": {"La": "12 Mg (6 at 3.28 and 6 at 3.29 Å) [anticuboctahedron]", "Mg1": "12 Mg (6 at 3.15 and 6 at 3.28 Å) [anticuboctahedron]", "Mg2": "12 Mg (3 at 3.16, 6 at 3.29 and 3 at 3.30 Å) [anticuboctahedron]", "Mg3": "10 Mg at 3.11 to 3.45 Å and 2 La at 3.28 Å [anticuboctahedron]", "Mg4": "12 Mg at 3.14 to 3.33 Å [anticuboctahedron]", "Mg5": "11 Mg at 3.14 to 3.32 Å and 1 La at 3.29 Å [anticuboctahedron]"}, "lowest_mixture_of_other_formulas": [{"formula": "LaMg12", "space_group": "I4/mmm", "share_of_atoms": 0.812, "formation_energy_eV_per_atom": -0.069, "structure_is_from": "the Materials Project"}, {"formula": "Mg", "share_of_atoms": 0.188}], "energy_above_that_mixture_meV_per_atom": 77}, "notes_on_the_results": {"notes": ["No moments survive from a start with parallel spins."]}, "run_times": {"relaxation_and_ground_state": ["The learned potential PET-MAD, first guess at the structure, which DFT may not use (16 atoms): 10 s on 4 vCPUs (Intel Xeon).", "r²SCAN single point, 3 runs (16 atoms): from 16 s (108 k-points, light settings) to 33 s (108 k-points, spin-polarised, light settings) on 4 vCPUs (AMD EPYC), summing to 77 s.", "r²SCAN single point (16 atoms, 700 k-points): 13 s on 16 vCPUs (AMD EPYC).", "r²SCAN relaxation, 2 runs (16 atoms): 13 s (144 k-points, 5 steps) and 21 s (700 k-points, 3 steps) on 16 vCPUs (AMD EPYC).", "r²SCAN single point with band energies (16 atoms, 144 k-points, bands at 74 k-points): 16 s on 16 vCPUs (AMD EPYC).", "Together these used 23 vCPU-minutes."]}}